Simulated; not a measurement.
{"formula": "V4Pt5Zn", "space_group": "P4/mmm", "property": "magnetocrystalline anisotropy and orbital moments", "method": {"name": "r²SCAN with spin–orbit coupling, in the projected form, by second variation, summed by tetrahedra", "program": "dft", "known_error": "On 20 ferromagnetic metals in our tests, given their measured structures and orders, it had the measured easy direction for 16 and the anisotropy constant within a factor of two for 10, but another order can reverse its sign. r²SCAN has no unique form for spins that can tilt. On 60 random magnets with small cells, in the DFT code but with smearing, older PAW data and coarser k-meshes, the spin–orbit part in its multicollinear form, which we trust less, differed from the projected form's by a median of 21%, and had the other sign for 6. In the projected form, second variation came within 10% of self-consistent runs for 56 of the 58 of those that had both."}, "notes": ["In the calculated order, spins are opposed in all of the V1–V1 pairs at 2.73 Å and in all of the V2–V2 pairs at 2.73 Å. An element's sites are numbered as they come in the structure. The real crystal's pattern can be another.", "With so heavy an element, second variation can be a third off a self-consistent result.", "The anisotropy is for 0 K, and includes the dipolar energy. We haven't tested the orbital moments against measurements."], "caution": "The crystal's structure or ground state is in some doubt; see the notes after the results.", "values": {"anisotropy_constant_MJ_per_m3": -1.9, "anisotropy_energy_meV_per_magnetic_atom": -0.42, "easy_plane_at_right_angles_to": "c", "direction_is_clear_of_the_k_point_error": true, "orbital_moments_μB": {"spins along c": {"V1": 0.001, "V2": -0.001}, "spins along a": {"V1": 0.01, "V2": 0.022}}}, "structure": {"cell": {"a": 2.732, "c": 19.054}, "sites": [["V", "2g", 0, 0, 0.1012], ["V", "2g", 0, 0, 0.3032], ["Pt", "1c", 0.5, 0.5, 0], ["Pt", "2h", 0.5, 0.5, 0.202], ["Pt", "2h", 0.5, 0.5, 0.4009], ["Zn", "1b", 0, 0, 0.5]], "relaxed_in": "r²SCAN", "starting_structure": "a calculated one from the Alexandria database"}, "ground_state": {"method": "r²SCAN", "program": "dft", "energy_above_hull_meV_per_atom": 30, "magnetic_order": "antiferromagnetic"}, "notes_on_the_results": {"notes": ["Spin–orbit coupling is added to the collinear state by second variation. In r²SCAN the spin moments within atomic spheres are V1 ±1.19, V2 ±1.20 μB.", "The spins lie in the plane at right angles to c. Along c they cost 0.42 meV per magnetic atom more, so K = −1.90 MJ/m³, to within about 0.02 from the k-points and how they are summed.", "In meV per magnetic atom, the energy along a less that along c is made of −0.44 from spin–orbit coupling in second variation with smearing, +0.01 from removing the smearing and +0.01 from the dipolar fields between the atoms (without a sample's shape). Half the change in each element's spin–orbit energy is V +0.06, Pt −0.53, Zn +0.00. That splits what two elements cause together equally between them, and would add up to the first part if second order were exact.", "Orbital moments are means over a site's atoms, projected on orthogonalised (Löwdin) atomic orbitals, in second variation, and positive where parallel to the atom's spin.", "The dipolar part is summed over the spin density of the run without spin–orbit coupling. It leaves out each atom's field on itself, taking an atom to be all the points that lie nearest to it.", "In its projected form, r²SCAN sees the spin density only along the direction that is being tested, so a tilt of the spins away from that direction has no exchange field.", "The finest k-mesh has 1,352 points. The directions' energies are summed on it by tetrahedra, which have no smearing but converge more slowly with the k-mesh. The density, the spin and orbital moments and the elements' shares have a Gaussian smearing of 0.1 eV. The PAW data and the cutoff, of 627 eV, are the defaults of the DFT code.", "The remaining notes are on the crystal's structure and ground state.", "Only some starts reach its moments, and DFT often gives such a metal moments that the real one lacks, so this one's may not be real."]}, "run_times": {"this_property": ["r²SCAN single point (20 atoms, 169 k-points, spin-polarised): 84 s on 8 vCPUs (Intel Xeon).", "NumPy and SciPy, dipolar sum over the spin density: 20 s on 8 vCPUs (Intel Xeon).", "r²SCAN single point with force-theorem magnetic anisotropy, continued from the converged state, 2 runs (20 atoms, 169 k-points, spin-polarised): 2.7 min and 9.6 min (1,352-point k-mesh for the non-self-consistent bands) on 8 vCPUs (Intel Xeon).", "Together these used 1.9 vCPU-hours."]}}